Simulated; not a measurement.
{"formula": "CaFe2(SeO3)4", "space_group": "P1", "property": "effective masses", "method": {"name": "r²SCAN+U without spin–orbit coupling or phonons, as the bare bands' conductivity masses, averaged over each edge's carriers at 300 K", "program": "The DFT code and BoltzTraP2 26.3.1"}, "notes": ["A carrier's mass is the harmonic mean over directions.", "The distance to the next band is the least at one k-point, among the states within 0.1 eV of the edge.", "The moments are held in their order, which a real crystal may have lost at 300 K. Another order, even of nearly the same energy, can halve or double a heavy mass.", "Values are capped at 50 mₑ. A heavier mass is only rough, and the interpolation's noise can make it far too light.", "These masses can depend strongly on the U, and with the same U two codes differed by a quarter in one of our tests. Real carriers in such a crystal may hop as small polarons, which are left out.", "The remaining notes are on the crystal's structure and ground state.", "In our tests on oxides, the gap in r²SCAN with a U missed measured ones by 0.5 eV on average, and was about as often too wide as too narrow.", "r²SCAN+U can choose the wrong magnetic order, or give one to a crystal that really has none."], "caution": "Some of these results are doubtful; see the notes after them.", "structure": {"cell": {"a": 5.213, "b": 6.705, "c": 7.518, "alpha": 93.88, "beta": 92.56, "gamma": 96.55}, "sites": [["Ca", "1a", -0.0124, -0.0005, 0.0009], ["Fe", "1a", 0.1003, 0.9895, 0.4758], ["Fe", "1a", 0.5905, 0.4881, 0.9711], ["Se", "1a", 0.0781, 0.4379, 0.7191], ["Se", "1a", 0.1125, 0.5389, 0.2294], ["Se", "1a", 0.5899, 0.7921, 0.6473], ["Se", "1a", 0.6021, 0.1822, 0.2952], ["O", "1a", 0.0913, 0.6977, 0.4108], ["O", "1a", 0.1013, 0.2808, 0.5359], ["O", "1a", 0.2294, 0.3231, 0.888], ["O", "1a", 0.2975, 0.0606, 0.2493], ["O", "1a", 0.4257, 0.992, 0.621], ["O", "1a", 0.4315, 0.5866, 0.1888], ["O", "1a", 0.5329, 0.7515, 0.8661], ["O", "1a", 0.6799, 0.2347, 0.0812], ["O", "1a", 0.7587, 0.3866, 0.7574], ["O", "1a", 0.7855, 0.9879, 0.3039], ["O", "1a", 0.8975, 0.9163, 0.6898], ["O", "1a", 0.9526, 0.6508, 0.0624]], "relaxed_in": "r²SCAN+U (U = 2.5 eV on Fe)", "starting_structure": "a guess, made by putting other elements into another crystal's structure, and relaxing or resizing it with learned potentials"}, "values": {"electron_mass_mₑ": "over 50", "electron_masses_by_direction_mₑ": {"at 12° from [110]": "over 50", "at 7° from c": "over 50", "at 14° from [1−10]": "over 50"}, "electron_density_of_states_mass_mₑ": 22, "effective_density_of_conduction_states_at_300_K_per_cm3": 2.6e+21, "distance_to_the_next_conduction_band_of_its_spin_eV": 0.06, "hole_mass_mₑ": 4.5, "hole_masses_by_direction_mₑ": {"at 8° from [011]": 2.8, "at 17° from [11−1]": 4.3, "at 24° from [1−11]": 15}, "hole_density_of_states_mass_mₑ": 5.2, "effective_density_of_valence_states_at_300_K_per_cm3": 3e+20, "distance_to_the_next_valence_band_of_its_spin_eV": 0.15}, "ground_state": {"method": "r²SCAN+U", "program": "dft", "energy_above_hull_meV_per_atom": 4, "magnetic_order": "antiferromagnetic"}, "notes_on_the_results": {"notes": ["Electrons: 110 mₑ at 12° from [110], 220 at 7° from c and 2300 at 14° from [1−10], with a harmonic mean of 220. Their density-of-states mass, with all bands and valleys, is 21.9 mₑ. At the edge's own wavevector, the next band of its spin lies 0.07 eV higher. Among the states within 0.1 eV of the edge, that vertical distance falls to about 0.06 eV.", "The magnetic cell is twice as large as the crystal's primitive cell. That folds the bands, so the next band can be the same one, brought from another wavevector."], "on_the_method": {"known_error": "We have no test on magnets or on bands as narrow as its electrons' and holes', whose masses depend strongly on the functional and the U, and whose real carriers often hop as small polarons."}}, "run_times": {"this_property": ["r²SCAN+U single point with band energies, 4 runs (38 atoms, 84 k-points, spin-polarised): from 2.5 min (bands at 61 k-points) to 9.2 min (bands at 320 k-points) on 16 vCPUs (AMD EPYC), summing to 27 min.", "BoltzTraP2, band interpolation and Boltzmann transport (38 atoms, 20 bands, 316 irreducible k-points): 7 s on 4 vCPUs (AMD EPYC).", "Together these used 7.2 vCPU-hours."]}}